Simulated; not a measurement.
{"material": "amorphous Zr₆₅Ni₁₉Ir₉W₇", "family": "amorphous metals", "design": {"base": "Zr", "second": "W", "second_percent": 7, "third": "Ir", "third_percent": 9, "fourth": "Ni", "fourth_percent": 19}, "nominal_atomic_percent": {"Ir": 9.0, "Ni": 19.0, "W": 7.0, "Zr": 65.0}, "method": "The learned potential PET-MAD-S 1.6 cooled 6 melts of about 100 atoms (starting temperature 2000 to 2300 K) at 16 to 18 K/ps, with its pressure corrected to DFT's, to 45% of their starting temperature, and then to 300 K in a few ps. r²SCAN then relaxed each glass's atoms and volume at 0 K. So fast a quench leaves more disorder than a real glass has, and the composition may really crystallise or unmix. VASP then calculated the cells in r²SCAN at one k-point, without spin. A cell counts as relaxed if no force is over 0.15 eV/Å. For the moduli, our DFT code relaxed the atoms of each cell further, to a tolerance of 0.01 eV/Å, in r²SCAN at one k-point, at VASP's volume and with spin treated as in VASP. In the cells that gave moduli, atoms moved by up to 0.70 Å, so some of the moduli are of a slightly different structure from the other values'. Our DFT code then relaxed the atoms again under each of six strains, at ±1%. A cell gives no moduli if an atom then moves by over 0.15 Å. The cells that stay elastic may be stiffer than the others. One k-point is coarse for a metal, so a finer mesh could move the moduli either way. The moduli are Voigt's averages, an upper bound. Neighbours are counted within the mean of their solid-angle shells, and their means are over the atoms. The mean bond length averages each kind of bond's median. The formation energy is from the elements' crystals and molecules, whose runs had their own cutoff and k-meshes, with no correction.", "check_against_measurements": {"summary": "Against measurements on amorphous metals, this method's mean error, and its root-mean-square error in a change, were: density 3% high and 9% (31 cases); Young's modulus 9% low and 17% (58 cases, and 2 with no value). Over amorphous materials of all sorts, they were 1% high and 2% for 50 bond lengths, and 1% high and 13% for 53 coordination numbers. No formation energy or thermal conductivity was compared. Magnetisations were compared almost only for alloys rich in Fe, Co and Ni. The spins start parallel, so a dilute alloy can keep a moment here and really be no ferromagnet, as Co₄₅Y₅₅ did, with 0.12 T. Moduli for which DFT relaxed the atoms under strain, as here, weren't compared with measurements. In those that were, a learned potential proposed how the atoms shift, which relaxes them less fully, and so gives stiffer values. So this record's method is probably further below measured moduli, on average, than that comparison shows.", "properties": {"density": {"bar": "missed, with an error in a change of 9%, against a bar of 5.5% and 80% for predicting no change", "least_change_taken_as_resolved": "10%"}, "Young's modulus": {"bar": "unchecked", "least_change_taken_as_resolved": "22%"}}}, "density_g_per_cm3": {"mean": 8.639, "standard_error": 0.035, "cells": 6}, "youngs_modulus_gpa": {"mean": 66.793, "standard_error": 4.226, "cells": 4}, "mean_coordination": {"mean": 12.403, "standard_error": 0.054, "cells": 6}, "mean_bond_length_angstrom": {"mean": 3.024, "standard_error": 0.003, "cells": 6}, "formation_energy_ev_per_atom": {"mean": -0.223, "standard_error": 0.007, "cells": 6}, "reuss_lower_bound_on_youngs_modulus_gpa": 59.794, "neighbours": {"Ir": {"Ir": {"number": 0.444, "median_distance_angstrom": 3.008}, "Ni": {"number": 0.833, "median_distance_angstrom": 2.793}, "W": {"number": 0.481, "median_distance_angstrom": 2.762}, "Zr": {"number": 8.926, "median_distance_angstrom": 2.876}}, "Ni": {"Ir": {"number": 0.395, "median_distance_angstrom": 2.793}, "Ni": {"number": 1.386, "median_distance_angstrom": 2.619}, "W": {"number": 0.509, "median_distance_angstrom": 2.658}, "Zr": {"number": 7.912, "median_distance_angstrom": 2.763}}, "W": {"Ir": {"number": 0.619, "median_distance_angstrom": 2.762}, "Ni": {"number": 1.381, "median_distance_angstrom": 2.658}, "W": {"number": 0.714, "median_distance_angstrom": 2.643}, "Zr": {"number": 8.929, "median_distance_angstrom": 2.989}}, "Zr": {"Ir": {"number": 1.236, "median_distance_angstrom": 2.876}, "Ni": {"number": 2.313, "median_distance_angstrom": 2.763}, "W": {"number": 0.962, "median_distance_angstrom": 2.989}, "Zr": {"number": 8.856, "median_distance_angstrom": 3.254}}}, "notes_on_the_results": {"remarks": ["Cell 1 gave no elastic constants. An atom moved by over 0.15 Å under a strain of 1%, which doesn't count as elastic.", "Cell 3 gave no elastic constants. An atom moved by over 0.15 Å under a strain of 1%, which doesn't count as elastic."]}, "run_times": ["tight r²SCAN relaxation in our DFT code, 6 runs (98 to 102 atoms): 133 to 195 s each on 16 vCPUs (AMD EPYC, Intel Xeon).", "r²SCAN relaxations in our DFT code at a strain of each sign, 29 runs (98 to 102 atoms): 116 to 293 s each on 16 vCPUs (AMD EPYC, Intel Xeon)."]}